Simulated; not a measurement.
{"formula": "LaZnBiO", "space_group": "P4/nmm", "property": "electric field gradients and quadrupole couplings", "method": {"name": "r²SCAN", "program": "dft", "known_error": "In our tests on 74 crystals, 83 quadrupole couplings of various elements lay typically 10% from the measured ones, and within 25% four times in five, though small ones can be far off."}, "notes": ["The gradients are for atoms at rest. Vzz is the tensor's principal value of largest size. A coupling is the size of eQVzz/h, for the isotope's tabulated quadrupole moment Q (Stone, IAEA, INDC(NDS)-0833, 2021, and for Bi arXiv:2503.19488). The gradients are calculated with harder PAW data than usual, which can change the gradients at elements other than Bi by about a tenth.", "Spin–orbit coupling is left out, which can move the gradients at and beside Bi. In our tests it moved some heavy elements' by next to nothing, and Bi's in Bi₂Se₃ by over half.", "The remaining notes are on the crystal's structure and ground state.", "Without spin–orbit coupling, the gap in r²SCAN of a compound of Pb, Bi or Po can be far wider than the real one, as it is in PbTe and Bi₂Te₃.", "With spin–orbit coupling a gap in r²SCAN is usually too narrow, so it needn't be nearer the real one than the gap without."], "values": {"sites": {"La": {"Vzz_1e21_V_per_m2": 12.3, "asymmetry": 0.0, "isotope": "139La", "quadrupole_coupling_size_MHz": 61.2, "highest_NQR_line_MHz": 13.1}, "Zn": {"Vzz_1e21_V_per_m2": -1.21, "asymmetry": 0.0, "isotope": "67Zn", "quadrupole_coupling_size_MHz": 3.56, "highest_NQR_line_MHz": 1.07}, "Bi": {"Vzz_1e21_V_per_m2": 12.3, "asymmetry": 0.0, "Vzz_axis": "along c", "isotope": "209Bi", "quadrupole_coupling_size_MHz": 125, "highest_NQR_line_MHz": 20.9}, "O": {"Vzz_1e21_V_per_m2": -0.082, "asymmetry": 0.0, "isotope": "17O", "quadrupole_coupling_size_MHz": 0.051, "highest_NQR_line_MHz": 0.015}}}, "structure": {"origin_choice": 2, "cell": {"a": 4.274, "c": 9.781}, "sites": [["La", "2c", 0.25, 0.25, 0.3839], ["Zn", "2a", 0.75, 0.25, 0], ["Bi", "2c", 0.25, 0.25, 0.8168], ["O", "2b", 0.75, 0.25, 0.5]], "relaxed_in": "r²SCAN", "starting_structure": "a calculated one from the Alexandria database"}, "ground_state": {"method": "r²SCAN", "program": "dft", "energy_above_hull_meV_per_atom": 7, "magnetic_order": "none"}, "notes_on_the_results": {"notes": ["By Löwdin's projections, Bi's p orbital along the axis of Vzz holds 1.43 electrons, and the two across it 1.46 each on average. These counts move charge from anions to cations, so they compare only between sites with like neighbours, and to about 0.03 electron. In our tests an imbalance of under 0.2 electron followed the gradient poorly."]}, "run_times": {"this_property": ["r²SCAN single point with electric field gradients (8 atoms, 216 k-points, 800 eV cutoff): 24 s on 4 vCPUs (AMD EPYC).", "r²SCAN single point (8 atoms, 216 k-points): 12 s on 4 vCPUs (AMD EPYC).", "Together these used 2.4 vCPU-minutes."]}}